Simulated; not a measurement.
{"title": "Si₄H₁₀(g) → Si₂H₅* + Si₂H₅*, at the two atoms of one dimer (bare Si and bare Si) on otherwise Cl-covered Si(001)-2×1", "sort": "dissociative adsorption", "process": "epitaxy on Si from the vapour, or its doping, pretreatment or contamination", "equation": "Si₄H₁₀(g) → Si₂H₅* + Si₂H₅*", "surface": "Cl-covered Si(001)-2×1: rows of dimers, eight to a cell. Each dangling bond bears Cl, except at the reacting site. The site is the two atoms of one dimer (Si and Si), which are bare. What it costs to uncover a site isn't counted. In the equation, * marks a group on the surface.", "molecules": ["n-tetrasilane"], "series": [{"series": "dissociative adsorption, as the reaction changes (crystal: Si; face: (001)-2×1; cover of the other sites: Cl; at the two atoms of one dimer (bare Si and bare Si))", "what_changes": "the reaction", "here": "Si₄H₁₀(g) → Si₂H₅* + Si₂H₅*"}, {"series": "dissociative adsorption, as the cover of the other sites changes (reaction: Si₄H₁₀(g) → Si₂H₅* + Si₂H₅*; crystal: Si; face: (001)-2×1; at the two atoms of one dimer (bare Si and bare Si))", "what_changes": "the cover of the other sites", "here": "Cl"}], "method": {"slab": "The slab has 7 atomic layers, and was built at the bulk's r²SCAN+rVV10 lattice constants. Its lowest two layers are held, as is the underside's ending of H. The top's reconstruction and cover were chosen, and weren't tested against others. For this record DFT relaxed all but the 64 held atoms of the slab's 158 (Si₁₁₂H₃₂Cl₁₄), in a periodic cell of 15.37 by 15.37 Å at 90° (2.36 nm²) that is 27.5 Å high.", "dft": "Plane-wave PAW DFT in our DFT code, with a cutoff of 510 eV (around which the plane waves fade out), the single k-point (0.25, 0.25), Gaussian smearing of 0.02 eV and a dipole correction. Each gas is one molecule in a box, at the same cutoff. Structures were converged on r²SCAN+rVV10's own forces, to 0.03 eV/Å unless a doubt says otherwise, by our optimiser, in which a learned potential only chooses the next point. Each energy is then a single point with a search for lower electronic states, magnetic ones included. The values in HSE06-D3(BJ), rev-vdW-DF2 and RPBE are such single points on r²SCAN+rVV10's structures, and not those methods' own minima or saddles. RPBE has no dispersion term, so can put a state that dispersion binds, as it does a large adsorbed molecule, far too high.", "search": "Paths were searched with the potential PET-MAD (PET-MAD-S 1.6, learned from r²SCAN without spin), with D3(BJ) added. From 2 choices of reacting atoms it relaxed 112 poses with the bonds half made, tried to climb from 20 of them to saddles, and drove the bonds from 10 other starts, and found 4 paths, repeats included. 3 of the lowest paths were then tried in DFT. The record gives one that runs downhill from the gas if there is one, and otherwise the lowest, preferring those without side reactions. Each saddle has a negative curvature in DFT, and was followed down on both sides. A lower path, or another reaction altogether, may exist. Any barrier between the gas and the path's start wasn't searched for in DFT.", "clusters": "A value “on a cluster” is the slab's in HSE06-D3(BJ), plus the named method's less HSE06-D3(BJ)'s on H22Si13, which is cut from each structure around the reacting atoms, with H on its 12 cut bonds. A gas is its own cluster. Those runs are our DFT code's, all-electron and scalar-relativistic, with the functionals in x2c-TZVPPall with added diffuse functions, and with no counterpoise correction. Whatever the cluster leaves out, such as most of a molecule's binding by dispersion, stays the hybrid's. As a test of the cut, the change from r²SCAN+rVV10 to HSE06-D3(BJ) in the barrier differs by 0.05 eV between cluster and slab, or 8% of that value.", "zero_point_terms": "They are harmonic, from the vibrations of 20 atoms at and around the reacting bonds, with all the others held. Each is for r²SCAN+rVV10's own states, and needn't suit a method whose value is between others.", "warnings": "The optimiser's points go through the program's interface for dynamics, which can warn of a trajectory's energy whenever the search jumps to an unrelated structure. A real change of electronic state at a given structure shows against its single point, and is then listed as a doubt."}, "known_errors": ["This sort of step missed our check against measurements. Against 3 measured activation energies of hydrides' and HCl's sticking on Si(001) and Ge(001), with zero-point terms added and the lowest of our mechanisms for each, r²SCAN+rVV10 was off by 0.33 eV on average (98% of their mean size), and too low in each. On the same structures the error was 0.26 eV (77%) in HSE06-D3(BJ), 0.21 eV (62%) in rev-vdW-DF2, 0.19 eV (57%) in RPBE. An apparent activation energy of sticking is only a rough measure of the saddle's energy from the gas.", "In 94 random steps of this kind, a second search with two to four times the tries found a path more than 0.1 eV lower, or one with no barrier, in 6, where barriers averaged 1.0 eV. Six slower ones hadn't ended, and neither search can find a mechanism that wasn't among its routes.", "On our structures, mostly of non-metals, VASP's single points repeated 133 of r²SCAN+rVV10's barriers to 0.008 eV on average (1% of their mean size), and 159 reaction energies to 0.012 eV (1%). A finer k-mesh moved such values by under 0.01 eV on average (under 1%), and by 0.17 eV at most.", "Energies are electronic ones, extrapolated to no smearing, with no zero-point, thermal or entropy terms and no spin–orbit coupling. They hold for this slab and coverage, and the slab's size wasn't varied for this case."], "doubts": ["Some of these results are doubtful; see the notes after them."], "reacting_bonds": {"site_and_mechanism": "Si₂H₅ goes to a surface Si atom and Si₂H₅ to the other", "bonds_to_form": ["Si159–Si11", "Si160–Si12"], "bonds_to_break": ["Si159–Si160"]}, "outcome": "One saddle was found on the path.", "values": [{"quantity": "barrier", "definition": "The energy of the saddle less that of the adsorbed complex. The path itself starts 0.08 eV above the latter, and no barrier between those two was calculated.", "eV": {"r²SCAN+rVV10": 0.7, "HSE06-D3(BJ)": 0.77, "rev-vdW-DF2": 0.68, "RPBE": 0.6, "ωB97M-V on a cluster": 0.91}, "agreement": "The slab's 3 methods with dispersion span 0.09 eV, or 13% of r²SCAN+rVV10's value.", "zero_point_term_to_add_eV": {"r²SCAN+rVV10": -0.04}}, {"quantity": "saddle's energy from the gas", "definition": "The energy of the saddle less that of the reactants apart. It's negative where the saddle lies below the gas's level.", "eV": {"r²SCAN+rVV10": -0.15, "HSE06-D3(BJ)": -0.39, "rev-vdW-DF2": -0.16, "RPBE": 1.02, "ωB97M-V on a cluster": -0.14}, "agreement": "The slab's 3 methods with dispersion agree on the sign, and span 0.24 eV, or 160% of r²SCAN+rVV10's value. RPBE, without dispersion, has the opposite sign to r²SCAN+rVV10.", "zero_point_term_to_add_eV": {"r²SCAN+rVV10": 0.0}}, {"quantity": "reverse barrier", "definition": "The energy of the saddle less that of the path's end.", "eV": {"r²SCAN+rVV10": 2.54, "HSE06-D3(BJ)": 2.59, "rev-vdW-DF2": 2.32, "RPBE": 2.0, "ωB97M-V on a cluster": 2.73}, "agreement": "The slab's 3 methods with dispersion span 0.27 eV, or 11% of r²SCAN+rVV10's value.", "zero_point_term_to_add_eV": {"r²SCAN+rVV10": -0.09}}, {"quantity": "largest rise", "definition": "Each method's own largest rise from one state to a later one, between the reactants and the products, among the states that it calculated. In r²SCAN+rVV10 it's from the adsorbed complex to the saddle.", "eV": {"r²SCAN+rVV10": 0.7, "HSE06-D3(BJ)": 0.77, "rev-vdW-DF2": 0.68, "RPBE": 1.02, "ωB97M-V on a cluster": 0.91}, "agreement": "The slab's 3 methods with dispersion span 0.09 eV, or 13% of r²SCAN+rVV10's value.", "zero_point_term_to_add_eV": {"r²SCAN+rVV10": -0.04}}, {"quantity": "adsorption energy", "definition": "The energy of the adsorbed complex less that of the reactants apart. It's negative where the gas binds, before it reacts. Only places near the reacting sites were searched.", "eV": {"r²SCAN+rVV10": -0.85, "HSE06-D3(BJ)": -1.17, "rev-vdW-DF2": -0.84, "RPBE": 0.42, "ωB97M-V on a cluster": -1.05}, "agreement": "The slab's 3 methods with dispersion agree on the sign, and span 0.33 eV, or 39% of r²SCAN+rVV10's value. RPBE, without dispersion, has the opposite sign to r²SCAN+rVV10.", "zero_point_term_to_add_eV": {"r²SCAN+rVV10": 0.04}}, {"quantity": "reaction energy", "definition": "The energy of the path's end less that of the reactants apart. It's negative where the step releases energy. The product is the minimum in which this path ends, and may not be the lowest.", "eV": {"r²SCAN+rVV10": -2.69, "HSE06-D3(BJ)": -2.98, "rev-vdW-DF2": -2.48, "RPBE": -0.98, "ωB97M-V on a cluster": -2.86}, "agreement": "The slab's 3 methods with dispersion agree on the sign, and span 0.50 eV, or 19% of r²SCAN+rVV10's value. RPBE, without dispersion, has the same sign as r²SCAN+rVV10.", "zero_point_term_to_add_eV": {"r²SCAN+rVV10": 0.09}}], "rate_constants": {"about": "log₁₀ of rates in s⁻¹ over one saddle at one site, by harmonic transition-state theory. Each takes its method's energies, and r²SCAN+rVV10's quantum vibrations of the atoms that the zero-point terms cover, with those under 50 cm⁻¹ raised to that. The spread is that of the methods with dispersion. It isn't the whole error, since tunnelling, other paths, anharmonic motion and the other atoms' entropy are left out. None is given where a barrier is too low for the theory, or from a molecule that the method binds by under 3kT. They haven't been checked against measurements, and aren't rates of growth or etching.", "tables": [{"of": "From the gas over the saddle. It's for a free site and an ideal gas at 1 Torr, and holds while adsorbed molecules mostly desorb again. None is given where they would mostly fill the site.", "rates": [{"celsius": 400, "log10_per_second": {"r²SCAN+rVV10": 0.4, "HSE06-D3(BJ)": 2.2, "rev-vdW-DF2": 0.4, "RPBE": -8.4, "ωB97M-V on a cluster": 0.2}, "spread_in_decades": 2.0}, {"celsius": 600, "log10_per_second": {"r²SCAN+rVV10": 0.3, "HSE06-D3(BJ)": 1.7, "rev-vdW-DF2": 0.3, "RPBE": -6.5, "ωB97M-V on a cluster": 0.2}, "spread_in_decades": 1.5}, {"celsius": 800, "log10_per_second": {"r²SCAN+rVV10": 0.3, "HSE06-D3(BJ)": 1.4, "rev-vdW-DF2": 0.3, "RPBE": -5.3, "ωB97M-V on a cluster": 0.2}, "spread_in_decades": 1.2}, {"celsius": 1000, "log10_per_second": {"r²SCAN+rVV10": 0.3, "HSE06-D3(BJ)": 1.2, "rev-vdW-DF2": 0.3, "RPBE": -4.4, "ωB97M-V on a cluster": 0.2}, "spread_in_decades": 1.0}]}, {"of": "From the adsorbed complex over the saddle. The molecule can desorb instead, so this doesn't rank gases by how readily they react.", "rates": [{"celsius": 400, "log10_per_second": {"r²SCAN+rVV10": 7.6, "HSE06-D3(BJ)": 7.1, "rev-vdW-DF2": 7.7, "RPBE": null, "ωB97M-V on a cluster": 6.0}, "spread_in_decades": 1.7}, {"celsius": 600, "log10_per_second": {"r²SCAN+rVV10": 8.8, "HSE06-D3(BJ)": 8.3, "rev-vdW-DF2": 8.8, "RPBE": null, "ωB97M-V on a cluster": 7.5}, "spread_in_decades": 1.3}, {"celsius": 800, "log10_per_second": {"r²SCAN+rVV10": 9.5, "HSE06-D3(BJ)": 9.1, "rev-vdW-DF2": 9.6, "RPBE": null, "ωB97M-V on a cluster": 8.5}, "spread_in_decades": 1.1}, {"celsius": 1000, "log10_per_second": {"r²SCAN+rVV10": 10.0, "HSE06-D3(BJ)": 9.7, "rev-vdW-DF2": 10.0, "RPBE": null, "ωB97M-V on a cluster": 9.1}, "spread_in_decades": 0.9}]}, {"of": "Backwards from the path's end over the saddle.", "rates": [{"celsius": 400, "log10_per_second": {"r²SCAN+rVV10": -5.1, "HSE06-D3(BJ)": -5.4, "rev-vdW-DF2": -3.4, "RPBE": -1.0, "ωB97M-V on a cluster": -6.5}, "spread_in_decades": 3.1}, {"celsius": 600, "log10_per_second": {"r²SCAN+rVV10": -0.8, "HSE06-D3(BJ)": -1.0, "rev-vdW-DF2": 0.5, "RPBE": 2.4, "ωB97M-V on a cluster": -1.9}, "spread_in_decades": 2.4}, {"celsius": 800, "log10_per_second": {"r²SCAN+rVV10": 1.9, "HSE06-D3(BJ)": 1.7, "rev-vdW-DF2": 2.9, "RPBE": 4.5, "ωB97M-V on a cluster": 1.0}, "spread_in_decades": 1.9}, {"celsius": 1000, "log10_per_second": {"r²SCAN+rVV10": 3.7, "HSE06-D3(BJ)": 3.6, "rev-vdW-DF2": 4.6, "RPBE": 5.9, "ωB97M-V on a cluster": 3.0}, "spread_in_decades": 1.6}]}]}, "notes": ["HSE06-D3(BJ)'s values, and those on a cluster that build on them, are less sure, since the program warned of the surface before the step (dispersion reference change)."], "states": {"about": "All of these are r²SCAN+rVV10's, unless a key names another method. An atom's number is its place in the cell, and a bonded neighbour is any atom within about 1.3 times the sum of the covalent radii, which at a saddle can be a mere contact. Energies count from the surface before the step, with any arriving gas far away. An imaginary wavenumber is from DFT's curvature along a direction that the optimiser's model gave, so its size is a lower limit. Bader's charges are left out where their basins were doubtful, and on a slab with covalent bonds between like atoms, where their signs can mislead. Löwdin's are on another scale, and are too positive by the electrons that their orbitals miss, as their mean shows. A slab's gap and edges are those of the whole thin slab at its k-points, surface states and underside included, so they aren't the material's own. Those points omit Γ, so they can overstate even the slab's gap, and serve only to compare states. Where a molecule has no bound empty level, its LUMO is a state of its box. The dipole is the whole cell's, and is positive where its positive end is on top.", "in_order": [{"state": "the surface before the step", "is": "a minimum", "bonded_neighbours_Å": {"Si11": "Si12 2.30, Si27 2.38, Si23 2.38", "Si12": "Si11 2.30, Si28 2.33, Si24 2.33"}, "loewdin_charges_e": {"Si11": -0.08, "Si12": 0.24, "mean of all atoms": 0.04}, "gap_eV": {"r²SCAN+rVV10": 1.18, "HSE06-D3(BJ)": 1.57}, "band_edges_from_the_vacuum_eV": {"r²SCAN+rVV10": {"highest_filled": -6.08, "lowest_empty": -4.9}, "HSE06-D3(BJ)": {"highest_filled": -6.34, "lowest_empty": -4.77}}, "dipole_e_Å": -1.12}, {"state": "the arriving gas", "is": "a molecule of Si₄H₁₀", "lengths_Å": {"Si159–Si160": 2.34}, "bonded_neighbours_Å": {"Si159": "H171 1.49, H172 1.49, Si167 2.34, Si160 2.34", "Si160": "H165 1.49, H166 1.49, Si161 2.34, Si159 2.34"}, "loewdin_charges_e": {"Si159": 0.24, "Si160": 0.24, "mean of all atoms": 0.05}, "homo_lumo_gap_eV": {"r²SCAN+rVV10": 5.79, "HSE06-D3(BJ)": 6.35}}, {"state": "the adsorbed complex", "is": "a minimum off the path, the lowest that was found with the gas whole, which may lie at another site", "energy_eV": -0.85, "lengths_Å": {"Si159–Si160": 2.34, "H172–Si12": 1.72, "Si159–Si12": 2.93}, "bonded_neighbours_Å": {"Si12": "H172 1.72, Si28 2.36, Si24 2.36, Si11 2.39, Si159 2.93", "Si159": "H171 1.48, H172 1.61, Si160 2.34, Si167 2.35, Si12 2.93", "Si160": "H166 1.48, H165 1.49, Si159 2.34, Si161 2.34", "H172": "Si159 1.61, Si12 1.72"}, "loewdin_charges_e": {"Si12": 0.26, "Si159": 0.36, "Si160": 0.24, "H172": -0.06, "mean of all atoms": 0.04}, "gap_eV": {"r²SCAN+rVV10": 1.43, "HSE06-D3(BJ)": 1.84}, "dipole_e_Å": -0.67, "other_bonds_since_the_reactants": "Si12–Si159 and Si12–H172 formed"}, {"state": "the path's start", "is": "a minimum", "energy_eV": -0.78, "lengths_Å": {"Si159–Si11": 3.95, "Si160–Si12": 2.97, "Si159–Si160": 2.34}, "other_bonds_since_the_reactants": "Si12–H165 formed"}, {"state": "the saddle", "is": "a saddle", "energy_eV": -0.15, "lengths_Å": {"Si159–Si11": 2.67, "Si160–Si12": 2.83, "Si159–Si160": 2.51}, "angles_deg": {"Si160–Si159–Si11": 76, "Si159–Si160–Si12": 98}, "imaginary_wavenumber_per_cm": 94, "bonded_neighbours_Å": {"Si11": "Si23 2.36, Si27 2.37, Si12 2.38, Si159 2.67", "Si12": "H165 1.66, Si24 2.35, Si28 2.35, Si11 2.38, Si160 2.83", "Si159": "H171 1.49, H172 1.50, Si167 2.36, Si160 2.51, Si11 2.67", "Si160": "H166 1.49, H165 1.65, Si161 2.37, Si159 2.51, Si12 2.83"}, "loewdin_charges_e": {"Si11": -0.07, "Si12": 0.23, "Si159": 0.27, "Si160": 0.27, "mean of all atoms": 0.04}, "gap_eV": {"r²SCAN+rVV10": 0.88, "HSE06-D3(BJ)": 1.26}, "dipole_e_Å": -0.96, "other_bonds_since_the_reactants": "Si12–H165 formed"}, {"state": "the path's end", "is": "a minimum", "energy_eV": -2.69, "lengths_Å": {"Si159–Si11": 2.35, "Si160–Si12": 2.37, "Si159–Si160": 4.59}, "bonded_neighbours_Å": {"Si11": "Si159 2.35, Si23 2.36, Si27 2.37, Si12 2.42", "Si12": "Si160 2.37, Si24 2.37, Si28 2.38, Si11 2.42", "Si159": "H171 1.48, H172 1.49, Si167 2.34, Si11 2.35", "Si160": "H165 1.49, H166 1.49, Si161 2.35, Si12 2.37"}, "loewdin_charges_e": {"Si11": 0.03, "Si12": 0.03, "Si159": 0.25, "Si160": 0.24, "mean of all atoms": 0.04}, "gap_eV": {"r²SCAN+rVV10": 1.84, "HSE06-D3(BJ)": 2.3}, "dipole_e_Å": -0.9}]}, "structures": {"about": "Positions in Å of the reacting groups and the atoms that hold them, with the vacuum along +z. The slab is periodic in its plane, so two bonded atoms may be printed a cell apart. The minima and saddles are r²SCAN+rVV10's.", "the path's start": "Si11 8.19 7.67 15.31; Si12 10.53 7.69 14.81; Si23 7.79 5.85 13.81; Si24 11.41 5.76 13.78; Si27 7.81 9.51 13.82; Si28 11.42 9.62 13.79; Si159 9.60 6.56 18.82; Si160 10.85 8.21 17.72; Si161 12.72 8.88 18.96; H162 13.63 9.80 18.25; H163 12.09 9.57 20.12; H164 13.43 7.68 19.45; H165 11.39 7.60 16.34; H166 10.02 9.35 17.28; Si167 10.95 5.47 20.40; H168 10.18 4.36 21.02; H169 12.18 4.94 19.77; H170 11.33 6.45 21.45; H171 8.53 7.32 19.51; H172 9.00 5.63 17.84", "the saddle": "Si11 8.30 7.67 15.15; Si12 10.65 7.67 14.81; Si23 7.77 5.80 13.80; Si24 11.42 5.74 13.74; Si27 7.79 9.56 13.81; Si28 11.44 9.63 13.80; Si159 7.94 7.24 17.76; Si160 10.31 8.06 17.60; Si161 12.15 8.31 19.08; H162 13.19 9.23 18.56; H163 11.57 8.86 20.33; H164 12.74 6.97 19.35; H165 11.15 7.36 16.37; H166 10.08 9.39 16.97; Si167 8.47 5.99 19.69; H168 7.32 5.29 20.32; H169 9.52 4.98 19.36; H170 9.08 6.92 20.68; H171 7.49 8.60 18.19; H172 6.73 6.53 17.25", "the path's end": "Si11 8.41 7.67 15.05; Si12 10.83 7.67 15.10; Si23 7.81 5.79 13.76; Si24 11.43 5.78 13.80; Si27 7.80 9.58 13.78; Si28 11.41 9.58 13.81; Si159 7.16 7.50 17.04; Si160 11.71 8.09 17.25; Si161 12.64 6.56 18.77; H162 13.39 7.44 19.71; H163 11.60 5.82 19.54; H164 13.57 5.61 18.15; H165 12.77 9.09 16.98; H166 10.59 8.81 17.92; Si167 8.33 6.71 18.90; H168 7.43 5.86 19.72; H169 9.49 5.90 18.44; H170 8.83 7.84 19.73; H171 6.50 8.80 17.30; H172 6.12 6.50 16.67"}, "notes_on_the_results": {"doubts": ["Another proposed path, which might be lower, came to nothing in DFT. It reacted in another way first."]}, "run_times": ["relaxations with the learned potential PET-MAD and D3(BJ) (158 atoms): 107 s on 8 vCPUs (AMD EPYC).", "search for the step's paths with the learned potential PET-MAD and D3(BJ) (172 atoms): 6,168 s on 16 vCPUs (AMD EPYC).", "r²SCAN+rVV10 relaxation in our DFT code, with the learned potential PET-MAD choosing the steps, 4 runs (158 to 172 atoms): 74 to 191 s each on 16 vCPUs (AMD EPYC, AMD EPYC 9755).", "r²SCAN+rVV10 single point in our DFT code, with a search for lower electronic states, 7 runs (158 to 172 atoms): 153 to 912 s each on 16 vCPUs (AMD EPYC, Intel Xeon).", "r²SCAN+rVV10 relaxation of a molecule in our DFT code, with the learned potential PET-MAD choosing the steps (14 atoms): 49 s on 8 vCPUs (AMD EPYC).", "r²SCAN+rVV10 single point of a molecule in our DFT code, with a search for lower electronic states (14 atoms): 30 s on 8 vCPUs (AMD EPYC).", "r²SCAN+rVV10 search for saddles and their ends in our DFT code, with the learned potential PET-MAD choosing the steps (172 atoms): 3,623 s on 16 vCPUs (Intel Xeon 6975P-C).", "rev-vdW-DF2 single point of a molecule in our DFT code, with a search for lower electronic states (14 atoms): 22 s on 8 vCPUs (AMD EPYC).", "RPBE single point of a molecule in our DFT code, with a search for lower electronic states (14 atoms): 12 s on 8 vCPUs (AMD EPYC).", "HSE06-D3(BJ) single point of a molecule in our DFT code, with a search for lower electronic states (14 atoms): 49 s on 8 vCPUs (Intel Xeon).", "rev-vdW-DF2 single point in our DFT code, with a search for lower electronic states (158 atoms): 73 s on 16 vCPUs (AMD EPYC).", "RPBE single point in our DFT code, with a search for lower electronic states (158 atoms): 59 s on 16 vCPUs (AMD EPYC).", "HSE06-D3(BJ) single point in our DFT code, with a search for lower electronic states (158 atoms): 27 s on one H200.", "rev-vdW-DF2 single points on 3 structures in our DFT code, with a search for lower electronic states (172 atoms): 284 s on 16 vCPUs (AMD EPYC).", "RPBE single points on 3 structures in our DFT code, with a search for lower electronic states (172 atoms): 269 s on 16 vCPUs (Intel Xeon).", "HSE06-D3(BJ) single points on 3 structures in our DFT code, with a search for lower electronic states (172 atoms): 2,624 s on 16 vCPUs (Intel Xeon).", "r²SCAN+rVV10 force constants by finite differences in our DFT code, 4 runs (158 to 172 atoms): 429 to 2,600 s each on 16 vCPUs (AMD EPYC, Intel Xeon).", "r²SCAN+rVV10 force constants by finite differences in our DFT code (14 atoms): 451 s on 8 vCPUs (AMD EPYC).", "single points of a molecule or a capped cluster in HSE06-D3(BJ), ωB97M-V, r²SCAN+rVV10, in a triple-zeta basis, in our DFT code, 5 runs (14 to 35 atoms): 12 to 128 s each on 8 vCPUs (AMD EPYC, Intel Xeon)."]}